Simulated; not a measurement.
{"series": "O K edges: perfect cells of amorphous In–Zn oxide (In:Zn = 1:1)", "what_changes": "the cell, or the atom", "about": "These values are gathered from the members' own records, and the series may have further members that aren't given here. A pair of members is compared in the methods that have both. The methods disagree on it if two put it in opposite orders, each by more than any stated margin, and it's otherwise too close to tell if one is within that margin. Signs are counted likewise. A percentage is null where the mean size is within the margin. Agreement between methods doesn't show that they're right.", "quantities": [{"quantity": "the edge of an O drawn at random, in eV", "methods_and_checks": ["Plane-wave PAW DFT in VASP 6.6.1, with the potentials In_d, Ga_d_GW, Zn, O and H, at 450 eV, in a periodic amorphous cell of about 72 metal atoms, made self-consistent at the one k-point (¼, ¼, ¼). Each run begins with a rough one in PBEsol, which in a charged cell gives a BRMIX warning, as it starts from neutral atoms. Every run is a single point at a structure that r²SCAN relaxed in our DFT code, in a cell that a learned potential had quenched. The O K edge is the absorption of X-rays by one O's 1s electron, in the dipole approximation, as the mean of three polarisations. The cell is made self-consistent, without spin, with a whole 1s electron or half of one taken from that O and from the cell, in the meta-GGA r²SCAN or LAK. With that density held, the empty levels are found at four special k-points. A line's energy is its level, plus the cost in total energy of the whole hole in the same functional, plus one constant for each method, which puts crystalline ZnO's highest peak at 537.6 eV, the median of seven published spectra, which span 1.1 eV. Lines are Gaussians, 1 eV wide at half height, and there are no vibrations or excitations of a second electron. Everything is for 528 to 548 eV. The edge is where the cross-section first reaches 0.25 Mb, the mean energy is weighted by it, and a peak is a maximum that stands out by 3% of the highest. An initial-state shift is the depth of r²SCAN's 1s level with no hole, less the mean in the perfect cell. The O were drawn at random. In, Ga and Zn count as bonded to O within 2.65, 2.35 and 2.5 Å, and to H within 2.45, 2.2 and 2.25, and H to O within 1.3. At three sites in r²SCAN with a whole hole, a 3×3×3 mesh in place of the four k-points changed the cross-section by 1% on average, and moved the edge and peaks by at most 0.1 eV, though a faint peak can come or go. No larger cell was tried, and no second code has repeated a spectrum. Six measured peaks of crystalline β-Ga₂O₃, In₂O₃ and Mg(OH)₂ were compared with our nearest ones. On the scale that we had fixed beforehand, from the highest peaks of ZnO and MgO, r²SCAN's with a whole hole were 1.0 eV off on average, or 30% of the peaks' spacing, which misses our bar of 15%. That matched different peaks of MgO, so after seeing the spectra we set the scale here on ZnO alone. On it the miss is 0.5 eV (15%) with a whole hole in either functional, which is no fresh test. Half a hole does as well on the oxides, but gives no separate first peak in the hydroxide. The heights weren't checked, and we found no measured spectrum of a film like these or of a defect."], "members": [{"member": "cell 1, O 104 (In4)", "r²SCAN, whole hole": 531.27, "r²SCAN, half a hole": 531.01, "LAK, whole hole": 531.21}, {"member": "cell 1, O 113 (In4)", "r²SCAN, whole hole": 531.47, "r²SCAN, half a hole": 531.21, "LAK, whole hole": 531.43}, {"member": "cell 1, O 140 (InZn2)", "r²SCAN, whole hole": 531.38, "r²SCAN, half a hole": 531.29, "LAK, whole hole": 531.32}, {"member": "cell 1, O 144 (In2Zn)", "r²SCAN, whole hole": 531.1, "r²SCAN, half a hole": 530.83, "LAK, whole hole": 531.0}, {"member": "cell 1, O 74 (In2Zn)", "r²SCAN, whole hole": 531.16, "r²SCAN, half a hole": 530.97, "LAK, whole hole": 531.09}, {"member": "cell 1, O 76 (In2Zn2)", "r²SCAN, whole hole": 531.81, "r²SCAN, half a hole": 531.59, "LAK, whole hole": 531.77}, {"member": "cell 1, O 83 (InZn3)", "r²SCAN, whole hole": 532.11, "r²SCAN, half a hole": 531.93, "LAK, whole hole": 531.99}, {"member": "cell 1, O 96 (In2Zn2)", "r²SCAN, whole hole": 531.66, "r²SCAN, half a hole": 531.49, "LAK, whole hole": 531.65}, {"member": "cell 2, O 102 (InZn3)", "r²SCAN, whole hole": 531.94, "r²SCAN, half a hole": 531.92, "LAK, whole hole": 531.88}, {"member": "cell 2, O 108 (In3)", "r²SCAN, whole hole": 530.83, "r²SCAN, half a hole": 530.72, "LAK, whole hole": 530.71}, {"member": "cell 2, O 113 (In3Zn)", "r²SCAN, whole hole": 530.75, "r²SCAN, half a hole": 530.56, "LAK, whole hole": 530.72}, {"member": "cell 2, O 132 (In3Zn)", "r²SCAN, whole hole": 531.11, "r²SCAN, half a hole": 531.07, "LAK, whole hole": 531.02}, {"member": "cell 2, O 152 (In3Zn)", "r²SCAN, whole hole": 531.41, "r²SCAN, half a hole": 531.24, "LAK, whole hole": 531.35}, {"member": "cell 2, O 80 (In2Zn2)", "r²SCAN, whole hole": 531.72, "r²SCAN, half a hole": 531.52, "LAK, whole hole": 531.64}, {"member": "cell 2, O 83 (In4)", "r²SCAN, whole hole": 531.24, "r²SCAN, half a hole": 530.95, "LAK, whole hole": 531.23}, {"member": "cell 2, O 96 (In4)", "r²SCAN, whole hole": 531.43, "r²SCAN, half a hole": 531.19, "LAK, whole hole": 531.42}, {"member": "cell 3, O 101 (In2Zn2)", "r²SCAN, whole hole": 532.1, "r²SCAN, half a hole": 531.95, "LAK, whole hole": 532.02}, {"member": "cell 3, O 120 (In2Zn2)", "r²SCAN, whole hole": 531.87, "r²SCAN, half a hole": 531.65, "LAK, whole hole": 531.81}, {"member": "cell 3, O 139 (In3Zn)", "r²SCAN, whole hole": 531.77, "r²SCAN, half a hole": 531.56, "LAK, whole hole": 531.76}, {"member": "cell 3, O 72 (In3Zn)", "r²SCAN, whole hole": 531.91, "r²SCAN, half a hole": 531.69, "LAK, whole hole": 531.87}, {"member": "cell 3, O 89 (InZn3)", "r²SCAN, whole hole": 531.94, "r²SCAN, half a hole": 531.79, "LAK, whole hole": 531.87}, {"member": "cell 3, O 94 (In3Zn)", "r²SCAN, whole hole": 532.01, "r²SCAN, half a hole": 531.89, "LAK, whole hole": 531.98}, {"member": "cell 3, O 95 (InZn3)", "r²SCAN, whole hole": 532.14, "r²SCAN, half a hole": 531.96, "LAK, whole hole": 532.09}, {"member": "cell 3, O 97 (In2Zn2)", "r²SCAN, whole hole": 531.84, "r²SCAN, half a hole": 531.7, "LAK, whole hole": 531.8}, {"member": "cell 4, O 123 (In3Zn)", "r²SCAN, whole hole": 531.67, "r²SCAN, half a hole": 531.46, "LAK, whole hole": 531.67}, {"member": "cell 4, O 128 (In2Zn2)", "r²SCAN, whole hole": 531.85, "r²SCAN, half a hole": 531.65, "LAK, whole hole": 531.77}, {"member": "cell 4, O 132 (In2Zn2)", "r²SCAN, whole hole": 531.88, "r²SCAN, half a hole": 531.7, "LAK, whole hole": 531.81}, {"member": "cell 4, O 148 (In3Zn2)", "r²SCAN, whole hole": 531.15, "r²SCAN, half a hole": 530.87, "LAK, whole hole": 531.11}, {"member": "cell 4, O 157 (In2Zn2)", "r²SCAN, whole hole": 531.59, "r²SCAN, half a hole": 531.42, "LAK, whole hole": 531.51}, {"member": "cell 4, O 160 (In2Zn2)", "r²SCAN, whole hole": 532.3, "r²SCAN, half a hole": 532.22, "LAK, whole hole": 532.29}, {"member": "cell 4, O 72 (In3Zn)", "r²SCAN, whole hole": 531.21, "r²SCAN, half a hole": 531.02, "LAK, whole hole": 531.12}, {"member": "cell 4, O 77 (In3Zn)", "r²SCAN, whole hole": 531.95, "r²SCAN, half a hole": 531.76, "LAK, whole hole": 531.94}, {"member": "cell 5, O 112 (Zn4)", "r²SCAN, whole hole": 532.05, "r²SCAN, half a hole": 531.96, "LAK, whole hole": 531.88}, {"member": "cell 5, O 114 (In3Zn)", "r²SCAN, whole hole": 531.84, "r²SCAN, half a hole": 531.68, "LAK, whole hole": 531.82}, {"member": "cell 5, O 130 (In2Zn2)", "r²SCAN, whole hole": 531.74, "r²SCAN, half a hole": 531.54, "LAK, whole hole": 531.67}, {"member": "cell 5, O 135 (In4)", "r²SCAN, whole hole": 531.34, "r²SCAN, half a hole": 531.1, "LAK, whole hole": 531.28}, {"member": "cell 5, O 142 (In2Zn2)", "r²SCAN, whole hole": 531.73, "r²SCAN, half a hole": 531.59, "LAK, whole hole": 531.64}, {"member": "cell 5, O 154 (In2Zn2)", "r²SCAN, whole hole": 531.74, "r²SCAN, half a hole": 531.62, "LAK, whole hole": 531.69}, {"member": "cell 5, O 80 (InZn3)", "r²SCAN, whole hole": 532.17, "r²SCAN, half a hole": 532.02, "LAK, whole hole": 532.1}, {"member": "cell 5, O 91 (In4)", "r²SCAN, whole hole": 531.33, "r²SCAN, half a hole": 531.12, "LAK, whole hole": 531.29}, {"member": "cell 6, O 103 (In2Zn2)", "r²SCAN, whole hole": 531.74, "r²SCAN, half a hole": 531.54, "LAK, whole hole": 531.64}, {"member": "cell 6, O 112 (InZn3)", "r²SCAN, whole hole": 531.53, "r²SCAN, half a hole": 531.34, "LAK, whole hole": 531.37}, {"member": "cell 6, O 135 (InZn3)", "r²SCAN, whole hole": 532.14, "r²SCAN, half a hole": 531.96, "LAK, whole hole": 532.08}, {"member": "cell 6, O 141 (In2Zn2)", "r²SCAN, whole hole": 531.64, "r²SCAN, half a hole": 531.44, "LAK, whole hole": 531.54}, {"member": "cell 6, O 76 (In3Zn)", "r²SCAN, whole hole": 531.63, "r²SCAN, half a hole": 531.44, "LAK, whole hole": 531.57}, {"member": "cell 6, O 79 (In2Zn2)", "r²SCAN, whole hole": 531.81, "r²SCAN, half a hole": 531.68, "LAK, whole hole": 531.75}, {"member": "cell 6, O 81 (In2Zn2)", "r²SCAN, whole hole": 532.23, "r²SCAN, half a hole": 532.13, "LAK, whole hole": 532.16}, {"member": "cell 6, O 93 (In3Zn2)", "r²SCAN, whole hole": 532.16, "r²SCAN, half a hole": 531.99, "LAK, whole hole": 532.17}, {"member": "cell 7, O 102 (InZn3)", "r²SCAN, whole hole": 532.3, "r²SCAN, half a hole": 532.11, "LAK, whole hole": 532.27}, {"member": "cell 7, O 124 (In3Zn)", "r²SCAN, whole hole": 531.7, "r²SCAN, half a hole": 531.51, "LAK, whole hole": 531.62}, {"member": "cell 7, O 135 (In3)", "r²SCAN, whole hole": 531.36, "r²SCAN, half a hole": 531.27, "LAK, whole hole": 531.31}, {"member": "cell 7, O 136 (In2Zn2)", "r²SCAN, whole hole": 531.9, "r²SCAN, half a hole": 531.64, "LAK, whole hole": 531.87}, {"member": "cell 7, O 140 (In3Zn)", "r²SCAN, whole hole": 531.41, "r²SCAN, half a hole": 531.2, "LAK, whole hole": 531.36}, {"member": "cell 7, O 142 (In2Zn2)", "r²SCAN, whole hole": 531.55, "r²SCAN, half a hole": 531.26, "LAK, whole hole": 531.49}, {"member": "cell 7, O 153 (In2Zn)", "r²SCAN, whole hole": 530.81, "r²SCAN, half a hole": 530.62, "LAK, whole hole": 530.71}, {"member": "cell 7, O 156 (In2Zn2)", "r²SCAN, whole hole": 531.37, "r²SCAN, half a hole": 531.21, "LAK, whole hole": 531.28}], "agreement": {"margin": 0.1, "all methods": {"on_each_member's_sign": {"agree": 56, "disagree": 0}, "on_each_pair's_order": {"agree": 1226, "disagree": 1, "too_close_to_tell": 313}}, "r²SCAN, half a hole against r²SCAN, whole hole": {"on_each_member's_sign": {"agree": 56, "disagree": 0}, "on_each_pair's_order": {"agree": 1253, "disagree": 1, "too_close_to_tell": 286}, "mean_difference": -0.179, "mean_absolute_difference_as_percent_of_the_mean_size": 0.0, "mean_absolute_difference_in_changes_between_members_as_percent_of_their_mean_size": 14.9}, "LAK, whole hole against r²SCAN, whole hole": {"on_each_member's_sign": {"agree": 56, "disagree": 0}, "on_each_pair's_order": {"agree": 1272, "disagree": 0, "too_close_to_tell": 268}, "mean_difference": -0.0604, "mean_absolute_difference_as_percent_of_the_mean_size": 0.0, "mean_absolute_difference_in_changes_between_members_as_percent_of_their_mean_size": 9.3}}}, {"quantity": "the mean energy of an O drawn at random, in eV", "methods_and_checks": ["Plane-wave PAW DFT in VASP 6.6.1, with the potentials In_d, Ga_d_GW, Zn, O and H, at 450 eV, in a periodic amorphous cell of about 72 metal atoms, made self-consistent at the one k-point (¼, ¼, ¼). Each run begins with a rough one in PBEsol, which in a charged cell gives a BRMIX warning, as it starts from neutral atoms. Every run is a single point at a structure that r²SCAN relaxed in our DFT code, in a cell that a learned potential had quenched. The O K edge is the absorption of X-rays by one O's 1s electron, in the dipole approximation, as the mean of three polarisations. The cell is made self-consistent, without spin, with a whole 1s electron or half of one taken from that O and from the cell, in the meta-GGA r²SCAN or LAK. With that density held, the empty levels are found at four special k-points. A line's energy is its level, plus the cost in total energy of the whole hole in the same functional, plus one constant for each method, which puts crystalline ZnO's highest peak at 537.6 eV, the median of seven published spectra, which span 1.1 eV. Lines are Gaussians, 1 eV wide at half height, and there are no vibrations or excitations of a second electron. Everything is for 528 to 548 eV. The edge is where the cross-section first reaches 0.25 Mb, the mean energy is weighted by it, and a peak is a maximum that stands out by 3% of the highest. An initial-state shift is the depth of r²SCAN's 1s level with no hole, less the mean in the perfect cell. The O were drawn at random. In, Ga and Zn count as bonded to O within 2.65, 2.35 and 2.5 Å, and to H within 2.45, 2.2 and 2.25, and H to O within 1.3. At three sites in r²SCAN with a whole hole, a 3×3×3 mesh in place of the four k-points changed the cross-section by 1% on average, and moved the edge and peaks by at most 0.1 eV, though a faint peak can come or go. No larger cell was tried, and no second code has repeated a spectrum. Six measured peaks of crystalline β-Ga₂O₃, In₂O₃ and Mg(OH)₂ were compared with our nearest ones. On the scale that we had fixed beforehand, from the highest peaks of ZnO and MgO, r²SCAN's with a whole hole were 1.0 eV off on average, or 30% of the peaks' spacing, which misses our bar of 15%. That matched different peaks of MgO, so after seeing the spectra we set the scale here on ZnO alone. On it the miss is 0.5 eV (15%) with a whole hole in either functional, which is no fresh test. Half a hole does as well on the oxides, but gives no separate first peak in the hydroxide. The heights weren't checked, and we found no measured spectrum of a film like these or of a defect."], "members": [{"member": "cell 1, O 104 (In4)", "r²SCAN, whole hole": 538.12, "r²SCAN, half a hole": 538.21, "LAK, whole hole": 538.13}, {"member": "cell 1, O 113 (In4)", "r²SCAN, whole hole": 538.22, "r²SCAN, half a hole": 538.39, "LAK, whole hole": 538.21}, {"member": "cell 1, O 140 (InZn2)", "r²SCAN, whole hole": 538.63, "r²SCAN, half a hole": 538.81, "LAK, whole hole": 538.55}, {"member": "cell 1, O 144 (In2Zn)", "r²SCAN, whole hole": 538.24, "r²SCAN, half a hole": 538.21, "LAK, whole hole": 538.21}, {"member": "cell 1, O 74 (In2Zn)", "r²SCAN, whole hole": 538.33, "r²SCAN, half a hole": 538.43, "LAK, whole hole": 538.26}, {"member": "cell 1, O 76 (In2Zn2)", "r²SCAN, whole hole": 538.63, "r²SCAN, half a hole": 538.86, "LAK, whole hole": 538.61}, {"member": "cell 1, O 83 (InZn3)", "r²SCAN, whole hole": 538.26, "r²SCAN, half a hole": 538.48, "LAK, whole hole": 538.2}, {"member": "cell 1, O 96 (In2Zn2)", "r²SCAN, whole hole": 538.4, "r²SCAN, half a hole": 538.59, "LAK, whole hole": 538.38}, {"member": "cell 2, O 102 (InZn3)", "r²SCAN, whole hole": 538.3, "r²SCAN, half a hole": 538.58, "LAK, whole hole": 538.26}, {"member": "cell 2, O 108 (In3)", "r²SCAN, whole hole": 538.22, "r²SCAN, half a hole": 538.22, "LAK, whole hole": 538.18}, {"member": "cell 2, O 113 (In3Zn)", "r²SCAN, whole hole": 537.58, "r²SCAN, half a hole": 537.55, "LAK, whole hole": 537.58}, {"member": "cell 2, O 132 (In3Zn)", "r²SCAN, whole hole": 538.44, "r²SCAN, half a hole": 538.57, "LAK, whole hole": 538.41}, {"member": "cell 2, O 152 (In3Zn)", "r²SCAN, whole hole": 538.2, "r²SCAN, half a hole": 538.26, "LAK, whole hole": 538.19}, {"member": "cell 2, O 80 (In2Zn2)", "r²SCAN, whole hole": 538.37, "r²SCAN, half a hole": 538.47, "LAK, whole hole": 538.33}, {"member": "cell 2, O 83 (In4)", "r²SCAN, whole hole": 537.84, "r²SCAN, half a hole": 537.88, "LAK, whole hole": 537.86}, {"member": "cell 2, O 96 (In4)", "r²SCAN, whole hole": 538.14, "r²SCAN, half a hole": 538.3, "LAK, whole hole": 538.16}, {"member": "cell 3, O 101 (In2Zn2)", "r²SCAN, whole hole": 538.4, "r²SCAN, half a hole": 538.63, "LAK, whole hole": 538.35}, {"member": "cell 3, O 120 (In2Zn2)", "r²SCAN, whole hole": 538.39, "r²SCAN, half a hole": 538.57, "LAK, whole hole": 538.35}, {"member": "cell 3, O 139 (In3Zn)", "r²SCAN, whole hole": 538.47, "r²SCAN, half a hole": 538.66, "LAK, whole hole": 538.48}, {"member": "cell 3, O 72 (In3Zn)", "r²SCAN, whole hole": 538.31, "r²SCAN, half a hole": 538.49, "LAK, whole hole": 538.32}, {"member": "cell 3, O 89 (InZn3)", "r²SCAN, whole hole": 538.52, "r²SCAN, half a hole": 538.73, "LAK, whole hole": 538.47}, {"member": "cell 3, O 94 (In3Zn)", "r²SCAN, whole hole": 538.47, "r²SCAN, half a hole": 538.7, "LAK, whole hole": 538.46}, {"member": "cell 3, O 95 (InZn3)", "r²SCAN, whole hole": 538.42, "r²SCAN, half a hole": 538.68, "LAK, whole hole": 538.39}, {"member": "cell 3, O 97 (In2Zn2)", "r²SCAN, whole hole": 538.3, "r²SCAN, half a hole": 538.45, "LAK, whole hole": 538.26}, {"member": "cell 4, O 123 (In3Zn)", "r²SCAN, whole hole": 537.87, "r²SCAN, half a hole": 538.01, "LAK, whole hole": 537.85}, {"member": "cell 4, O 128 (In2Zn2)", "r²SCAN, whole hole": 538.32, "r²SCAN, half a hole": 538.53, "LAK, whole hole": 538.3}, {"member": "cell 4, O 132 (In2Zn2)", "r²SCAN, whole hole": 538.7, "r²SCAN, half a hole": 538.85, "LAK, whole hole": 538.65}, {"member": "cell 4, O 148 (In3Zn2)", "r²SCAN, whole hole": 537.48, "r²SCAN, half a hole": 537.6, "LAK, whole hole": 537.48}, {"member": "cell 4, O 157 (In2Zn2)", "r²SCAN, whole hole": 538.38, "r²SCAN, half a hole": 538.5, "LAK, whole hole": 538.34}, {"member": "cell 4, O 160 (In2Zn2)", "r²SCAN, whole hole": 538.63, "r²SCAN, half a hole": 538.9, "LAK, whole hole": 538.61}, {"member": "cell 4, O 72 (In3Zn)", "r²SCAN, whole hole": 538.05, "r²SCAN, half a hole": 538.14, "LAK, whole hole": 538.02}, {"member": "cell 4, O 77 (In3Zn)", "r²SCAN, whole hole": 538.59, "r²SCAN, half a hole": 538.75, "LAK, whole hole": 538.57}, {"member": "cell 5, O 112 (Zn4)", "r²SCAN, whole hole": 538.76, "r²SCAN, half a hole": 538.98, "LAK, whole hole": 538.65}, {"member": "cell 5, O 114 (In3Zn)", "r²SCAN, whole hole": 538.19, "r²SCAN, half a hole": 538.33, "LAK, whole hole": 538.18}, {"member": "cell 5, O 130 (In2Zn2)", "r²SCAN, whole hole": 538.07, "r²SCAN, half a hole": 538.25, "LAK, whole hole": 538.02}, {"member": "cell 5, O 135 (In4)", "r²SCAN, whole hole": 537.97, "r²SCAN, half a hole": 537.94, "LAK, whole hole": 537.94}, {"member": "cell 5, O 142 (In2Zn2)", "r²SCAN, whole hole": 538.09, "r²SCAN, half a hole": 538.31, "LAK, whole hole": 538.04}, {"member": "cell 5, O 154 (In2Zn2)", "r²SCAN, whole hole": 538.11, "r²SCAN, half a hole": 538.3, "LAK, whole hole": 538.1}, {"member": "cell 5, O 80 (InZn3)", "r²SCAN, whole hole": 538.4, "r²SCAN, half a hole": 538.64, "LAK, whole hole": 538.35}, {"member": "cell 5, O 91 (In4)", "r²SCAN, whole hole": 538.08, "r²SCAN, half a hole": 538.14, "LAK, whole hole": 538.09}, {"member": "cell 6, O 103 (In2Zn2)", "r²SCAN, whole hole": 538.47, "r²SCAN, half a hole": 538.53, "LAK, whole hole": 538.44}, {"member": "cell 6, O 112 (InZn3)", "r²SCAN, whole hole": 538.31, "r²SCAN, half a hole": 538.47, "LAK, whole hole": 538.26}, {"member": "cell 6, O 135 (InZn3)", "r²SCAN, whole hole": 538.3, "r²SCAN, half a hole": 538.59, "LAK, whole hole": 538.27}, {"member": "cell 6, O 141 (In2Zn2)", "r²SCAN, whole hole": 538.41, "r²SCAN, half a hole": 538.55, "LAK, whole hole": 538.38}, {"member": "cell 6, O 76 (In3Zn)", "r²SCAN, whole hole": 538.25, "r²SCAN, half a hole": 538.34, "LAK, whole hole": 538.22}, {"member": "cell 6, O 79 (In2Zn2)", "r²SCAN, whole hole": 538.57, "r²SCAN, half a hole": 538.79, "LAK, whole hole": 538.54}, {"member": "cell 6, O 81 (In2Zn2)", "r²SCAN, whole hole": 538.6, "r²SCAN, half a hole": 538.83, "LAK, whole hole": 538.54}, {"member": "cell 6, O 93 (In3Zn2)", "r²SCAN, whole hole": 538.06, "r²SCAN, half a hole": 538.33, "LAK, whole hole": 538.06}, {"member": "cell 7, O 102 (InZn3)", "r²SCAN, whole hole": 538.7, "r²SCAN, half a hole": 538.99, "LAK, whole hole": 538.66}, {"member": "cell 7, O 124 (In3Zn)", "r²SCAN, whole hole": 538.41, "r²SCAN, half a hole": 538.52, "LAK, whole hole": 538.38}, {"member": "cell 7, O 135 (In3)", "r²SCAN, whole hole": 538.24, "r²SCAN, half a hole": 538.42, "LAK, whole hole": 538.21}, {"member": "cell 7, O 136 (In2Zn2)", "r²SCAN, whole hole": 538.44, "r²SCAN, half a hole": 538.66, "LAK, whole hole": 538.4}, {"member": "cell 7, O 140 (In3Zn)", "r²SCAN, whole hole": 538.28, "r²SCAN, half a hole": 538.27, "LAK, whole hole": 538.24}, {"member": "cell 7, O 142 (In2Zn2)", "r²SCAN, whole hole": 538.32, "r²SCAN, half a hole": 538.52, "LAK, whole hole": 538.29}, {"member": "cell 7, O 153 (In2Zn)", "r²SCAN, whole hole": 538.41, "r²SCAN, half a hole": 538.4, "LAK, whole hole": 538.39}, {"member": "cell 7, O 156 (In2Zn2)", "r²SCAN, whole hole": 538.34, "r²SCAN, half a hole": 538.46, "LAK, whole hole": 538.31}], "agreement": {"margin": 0.1, "all methods": {"on_each_member's_sign": {"agree": 56, "disagree": 0}, "on_each_pair's_order": {"agree": 1002, "disagree": 4, "too_close_to_tell": 534}}, "r²SCAN, half a hole against r²SCAN, whole hole": {"on_each_member's_sign": {"agree": 56, "disagree": 0}, "on_each_pair's_order": {"agree": 1038, "disagree": 4, "too_close_to_tell": 498}, "mean_difference": 0.153, "mean_absolute_difference_as_percent_of_the_mean_size": 0.0, "mean_absolute_difference_in_changes_between_members_as_percent_of_their_mean_size": 35.5}, "LAK, whole hole against r²SCAN, whole hole": {"on_each_member's_sign": {"agree": 56, "disagree": 0}, "on_each_pair's_order": {"agree": 1086, "disagree": 0, "too_close_to_tell": 454}, "mean_difference": -0.0289, "mean_absolute_difference_as_percent_of_the_mean_size": 0.0, "mean_absolute_difference_in_changes_between_members_as_percent_of_their_mean_size": 9.8}}}]}